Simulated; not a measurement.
{"formula": "SnVS2", "space_group": "R-3m", "property": "plasma frequency and Fermi velocity", "method": {"name": "r²SCAN", "program": "The DFT code and BoltzTraP2 26.3.1", "known_error": "In our tests on 28 metals, its plasma frequencies missed the measured ones by 13% in the median and were mostly too high, most of all in the magnets Fe and FeSn, at 1.7 and 2.6 times the measured."}, "notes": ["BoltzTraP2 interpolated the bands from 2809 irreducible k-points. The sums over the Fermi surface are at 300 K, without spin–orbit coupling. The plasma frequency is Drude's, unscreened. All electrons are taken to have one mean free path λ, which isn't calculated. Correlations that make electrons heavier are left out.", "These are the figures of the magnetic order that is given, and can change much with that order.", "The remaining notes are on the crystal's structure and ground state.", "Without a U, r²SCAN can turn an insulating sulfide or selenide with moments into a metal, as r²SCAN did GaV₄S₈ in our tests, though most such metals had no gap in HSE06 either.", "r²SCAN can give a metal moments that are too large, or that the real one lacks, and can choose the wrong order."], "caution": "The crystal's structure or ground state is in some doubt; see the notes after the results.", "structure": {"cell": {"a": 3.387, "c": 24.926}, "sites": [["Sn", "3a", 0, 0, 0], ["V", "3b", 0, 0, 0.5], ["S", "6c", 0, 0, 0.111]], "relaxed_in": "r²SCAN", "starting_structure": "a calculated one from the Alexandria database"}, "values": {"plasma_frequency_eV": 3.67, "rms_fermi_velocity_1e5_m_per_s": 4.45, "resistivity_times_mean_free_path_1e-16_ohm_m2": 21.1, "lowest_plasma_frequency_eV": 1.56, "highest_plasma_frequency_eV": 4.36, "resistivity_times_mean_free_path_along_best_axis_1e-16_ohm_m2": 15.9, "resistivity_times_mean_free_path_along_worst_axis_1e-16_ohm_m2": 59.2}, "ground_state": {"method": "r²SCAN", "program": "dft", "energy_above_hull_meV_per_atom": 104, "magnetic_order": "antiferromagnetic"}, "notes_on_the_results": {"notes": ["The plasma frequency is 4.36 eV in the ab plane and 1.56 along c, with a root mean square of 3.67. On their own k-mesh, these sums have 0.54 states per eV and atom at the Fermi level.", "The resistivity times λ is 15.9 × 10⁻¹⁶ Ω m² in the ab plane and 59.2 along c, with a harmonic mean of 21.1.", "The remaining notes are on the crystal's structure and ground state.", "Another structure of this formula, one built by analogy with a form of SnTaS₂, in space group P6_3/mmc, lies 12 meV per atom below the crystal.", "In its magnetic order, a distortion strains the crystal by up to 1.5% and shifts atoms by up to 0.01 Å, which is averaged out in the structure that is given."]}, "run_times": {"this_property": ["r²SCAN single point with band energies, 9 runs (8 atoms, 1,600 k-points, spin-polarised): from 19 s (bands at 138 k-points) to 80 s (bands at 320 k-points) on 16 vCPUs, summing to 6.4 min.", "BoltzTraP2, band interpolation and Boltzmann transport, 4 runs (8 atoms, 10 bands): from 6 s (138 irreducible k-points) to 47 s (2,809 irreducible k-points) on 4 vCPUs (AMD EPYC), summing to 71 s.", "Together these used 1.8 vCPU-hours."]}}